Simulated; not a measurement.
{"formula": "Fe4O5", "space_group": "Cmc2_1", "property": "relaxed structure and ground state", "method": {"name": "vdW-DF-cx", "program": "VASP 6.6.1", "in_general": "The crystal is relaxed with density functional theory in VASP, a plane-wave PAW code, using vdW-DF-cx, a nonlocal van der Waals functional, with spin. DFT starts from a learned potential's guess (PET-MAD or PET-OMat) where that lies near the starting structure, and from the starting structure too where the guess goes far. A few collinear magnetic orders are tried wherever a moment survives, and the relaxation keeps the starting symmetry unless such an order lowers it. All this is at 0 K, for perfectly ordered crystals, without zero-point energy, spin–orbit coupling or a Hubbard U. VASP gives the energies, forces and stresses, and our own optimiser moves the atoms and the cell, with the stress corrected for the finite cutoff.", "caveats": ["This functional's exchange is a GGA's, which makes a magnetic insulator's gap far too narrow, or closes it. In our test rev-vdW-DF2 gave NiCl₂ 1.0 eV, where HSE06 gave 4.2.", "The ground state's runs didn't search the filling of the open d or f shell, so a state of lower energy, perhaps with a gap, may have been missed."]}, "notes": ["This functional's exchange is a GGA's, which makes a magnetic insulator's gap far too narrow, or closes it. In our test rev-vdW-DF2 gave NiCl₂ 1.0 eV, where HSE06 gave 4.2."], "caution": "Some of these results are doubtful; see the notes after them.", "values": {"volume_Å3_per_atom": 9.55, "density_g_per_cm3": 5.86, "formation_energy_eV_per_atom": -1.201, "band_gap_eV": 0.0, "magnetic_order": "antiferromagnetic", "net_spin_moment_μB_per_formula_unit": 0.0, "largest_atomic_spin_moment_μB": 3.38}, "structure": {"cell": {"a": 2.787, "b": 9.857, "c": 12.517}, "sites": [["Fe", "4a", 0, 0.0029, 0], ["Fe", "4a", 0, 0.2351, 0.13], ["Fe", "4a", 0, 0.2505, 0.8714], ["Fe", "4a", 0, 0.4905, 0.2512], ["O", "4a", 0, 0.1265, 0.3015], ["O", "4a", 0, 0.1549, 0.7155], ["O", "4a", 0, 0.346, 0.0027], ["O", "4a", 0, 0.4, 0.4005], ["O", "4a", 0, 0.4194, 0.6135]], "relaxed_in": "vdW-DF-cx", "starting_structure": "a measured one from the Crystallography Open Database", "before_relaxation": {"space_group": "Cmcm", "cell": {"a": 2.896, "b": 9.822, "c": 12.581}, "sites": [["Fe", "4a", 0, 0, 0], ["Fe", "4c", 0, 0.4925, 0.25], ["Fe", "8f", 0, 0.2657, 0.616], ["O", "4c", 0, 0.8236, 0.25], ["O", "8f", 0, 0.0894, 0.1423], ["O", "8f", 0, 0.354, 0.0374]]}}, "measured": ["Measured at an unlisted temperature, in space group Cmcm: a = 2.896 Å, b = 9.822 Å and c = 12.581 Å (Guignard and Crichton, Mineralogical Magazine 78, 361, 2014; COD 9017651). The relaxed volume is 3.9% smaller. The relaxed crystal is less symmetric than the measured one: its cell's shape differs by strains of up to 2.5%, and its atoms are displaced by up to 0.23 Å."], "notes_on_the_results": {"notes": ["Relaxed Fe₄O₅: space group Cmc2_1, 18 atoms in the primitive cell, 9.55 Å³ per atom, 5.86 g/cm³", "The crystal began in space group Cmcm with 18 atoms in the primitive cell, and lost some of that symmetry.", "Neighbours: Fe1 has 7 O (6 at 2.08 to 2.13 and 1 at 2.79 Å) and 3 Fe (2 at 2.79 and 1 at 2.81 Å) [1 more O at 3.11 Å]. Fe2 has 6 O (5 at 1.93 to 2.07 and 1 at 2.40 Å) and 3 Fe (2 at 2.79 and 1 at 2.81 Å) [FeO₆ octahedron, uneven bonds, angles 76 to 109°]. Fe3 and Fe4 have 6 O at 1.89 to 2.17 Å [FeO₆ octahedron, uneven bonds, angles 81 to 102°]. O1 has 6 Fe (4 at 2.03 to 2.04, 1 at 2.40 and 1 at 2.79 Å). O2, O4 and O5 have 5 Fe at 1.94 to 2.17 Å. O3 has 4 Fe (1 at 1.89, 1 at 1.93 and 2 at 2.08 Å).", "Formation energy: −1.201 eV per atom, from ferromagnetic bcc Fe (space group Im-3m) and O₂ molecules.", "Magnetism: antiferromagnetic, with no net moment. Spins are parallel out to 2.81 Å, and opposed in all of the Fe1–Fe3 pairs at 2.92 Å and in all of the Fe2–Fe4 pairs at 2.94 Å. The pairs that O bridges at over 140° are Fe–O–Fe at 3.96 Å (140°), all parallel; and Fe–O–Fe at 4.04 Å (151 to 160°) and 4.07 Å (172°), all opposed. The moments within atomic spheres, whose radii are about 0.4 of each atom's shortest bond and so grow with it, are Fe4 ±3.31, Fe1 ±3.38, Fe3 ±3.27, Fe2 ±3.24, O3 ±0.09, O4 ±0.04, O5 ±0.16 μB.", "This is the lowest state found from 54 collinear starts. On the structure relaxed from parallel spins, rougher runs with fewer k-points give the states these energies in meV per Fe, by the share of Fe–Fe pairs that are opposed: all at 2.94 Å, all at 3.08 Å, all at 4.06 Å and 4/5 at 6.33 Å, −33; 3/4 at 2.94 Å, none at 3.08 Å, 3/4 at 4.06 Å and 4/5 at 6.33 Å, −30; this order (3/4 at 2.94 Å, all at 3.08 Å, 3/4 at 4.06 Å and 4/5 at 6.33 Å), −27; 3/4 at 2.94 Å, 3/4 at 3.08 Å, 3/4 at 4.06 Å and 7/10 at 6.33 Å, −26; half at 2.94 Å, none at 3.08 Å, half at 4.06 Å and 2/5 at 6.33 Å, 0. With each relaxed and with the full k-points, this state lies 70 meV per Fe below the state that parallel spins led to. The order that is lowest in the list ends 14.5 meV per Fe above this one. Some spins of a parallel start turned over by themselves, so there is no relaxed parallel state to compare with. The list leaves out further states, from −25 up.", "By our own fit to the orders' energies, the couplings compete. So a non-collinear order, which this search leaves out, may be lower on the undistorted crystal, although this order's distortion can make up for that.", "This order ends lower than in the list, after a relaxation that shifts atoms by up to 0.15 Å.", "Band gap (vdW-DF-cx): none, so it is a metal. The density of states at the Fermi level, averaged over about 0.1 eV, is 0.36 per eV per atom."], "on_the_method": {"caveats": ["By our own fit to the orders' energies, the couplings compete. So a non-collinear order, which this search leaves out, may be lower on the undistorted crystal, although this order's distortion can make up for that."]}}, "run_times": {"this_calculation": ["VASP, vdW-DF-cx single point, 63 runs: from 98 s (18 atoms, 24 k-points, spin-polarised, light settings) to 40 min (36 atoms, 132 k-points, spin-polarised) on 32 vCPUs, summing to 5.9 h.", "The learned potential PET-OMat, finite-difference Hessian to precondition DFT's relaxation, 14 runs: from 9 s (18 atoms) to 19 s (36 atoms) on 4 vCPUs, summing to 3.4 min.", "VASP, vdW-DF-cx relaxation, 13 runs (spin-polarised): from 17 min (18 atoms, 324 k-points, 3 steps) to 3.6 h (36 atoms, 72 k-points, 13 steps) on 32 vCPUs, summing to 15 h.", "VASP, vdW-DF-cx relaxation, unconverged (18 atoms, 225 k-points, spin-polarised, 26 steps): 6.3 h on 32 vCPUs (AMD EPYC).", "VASP, vdW-DF-cx single point with band energies (18 atoms, 324 k-points, bands at 217 k-points, spin-polarised): 22 min on 32 vCPUs (AMD EPYC).", "Together these used 872 vCPU-hours."]}}